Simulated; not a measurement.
{"formula": "Hf2GaAl", "space_group": "P2_1/m", "property": "orbital make-up of the electronic states", "method": {"name": "r²SCAN, with Löwdin's projections of the states", "program": "our DFT code", "known_error": "In our tests on 61 crystals, our DFT code and VASP agreed within 0.05 eV on a centre and 1 point on a share nine times in ten, but another choice of orbitals often changes a share by 10 to 60% of itself, and typically moves a centre by 0.1 eV, or by 0.3 for an early metal's d and 0.7 for a metal's p."}, "notes": ["Our DFT code projects the states on free atoms' orbitals, made orthogonal by Löwdin's method, and our own script averages over energy, so counts and shares are approximate.", "A shell's centre is the mean energy of the middle 80% of its filled states, over all its element's atoms, and its marks are the means around their 10% and 90% points. Its count includes its share of the bonds, so a formally empty shell has one too.", "Energies are from the Fermi level, and states are counted down to −17 eV. A shell may have gaps between its marks, so its centre is a mean and needn't be a level. Weight in a distant band can pull a mark far out, and the centre too.", "Densities of states are of both spins, and are converged to about 5%, except beside narrow peaks and in dips. Those at the Fermi level are averaged over about 0.1 eV, so beside a steep edge they take in its tail.", "The rest of the states lies in shells that aren't named, such as most elements' outer s, or in no orbital, as between the atoms. Most metals' empty p shells aren't projected on, so their neighbours' counts and shares take in part of that weight.", "These states are calculated without spin–orbit coupling, which would split Hf 5d."], "values": {"filled_shells": {"Hf 5d": {"electrons_per_atom": 3.1, "centre_eV": -1.8, "lower_mark_eV": -5.3, "upper_mark_eV": -0.3}, "Ga 4s": {"electrons_per_atom": 1.0, "centre_eV": -7.11, "lower_mark_eV": -9.2, "upper_mark_eV": -3.4}, "Ga 4p": {"electrons_per_atom": 2.4, "centre_eV": -3.05, "lower_mark_eV": -6.4, "upper_mark_eV": -1.0}, "Al 3p": {"electrons_per_atom": 2.2, "centre_eV": -3.03, "lower_mark_eV": -7.5, "upper_mark_eV": -0.8}}, "states_at_the_fermi_level_per_eV_per_atom": 0.52, "mean_states_per_eV_per_atom_in_ranges_from_the_fermi_level": {"−1.5 to 0 eV": 0.72, "−0.3 to 0 eV": 0.58, "0 to 0.3 eV": 0.46, "0 to 1.5 eV": 0.41}, "shares_at_the_fermi_level_percent": {"Hf 5d": 78, "Al 3p": 9, "Ga 4p": 7, "Ga 4s": 1, "the rest": 5}, "states_at_the_fermi_level_per_eV_per_atom_of_its_element": {"Hf 5d": 0.81, "Ga 4s": 0.016, "Ga 4p": 0.15, "Al 3p": 0.19}}, "structure": {"cell": {"a": 5.597, "b": 4.149, "c": 6.671, "beta": 107.28}, "sites": [["Hf", "2e", 0.1771, 0.25, 0.4186], ["Hf", "2e", 0.1773, 0.25, 0.9204], ["Ga", "2e", 0.6441, 0.25, 0.7866], ["Al", "2e", 0.6433, 0.25, 0.2849]], "relaxed_in": "r²SCAN", "starting_structure": "a calculated one from the Alexandria database"}, "ground_state": {"method": "r²SCAN", "program": "our DFT code", "energy_above_hull_meV_per_atom": 39, "magnetic_order": "none"}, "notes_on_the_results": {"notes": ["Within 1.5 eV of the Fermi level the density of states, per eV and atom and averaged over about 0.1 eV, is highest (1.14) at −0.60 eV. It stays above half of that from −0.97 to −0.12 eV. Within 1.5 eV of the Fermi level it is lowest (0.36) at +0.55 eV."]}, "run_times": {"this_property": ["Our DFT code, r²SCAN single point with density of states (8 atoms, 378 k-points, 2,112-point k-mesh for the density of states): 44 s on 16 vCPUs (AMD EPYC)."]}}